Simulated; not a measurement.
{"formula": "BaIn6", "space_group": "P4/nbm", "property": "plasma frequency and Fermi velocity", "method": {"name": "r²SCAN", "program": "The DFT code and BoltzTraP2 26.3.1", "known_error": "In our tests on 28 metals, its plasma frequencies missed the measured ones by 13% in the median and were mostly too high, most of all in the magnets Fe and FeSn, at 1.7 and 2.6 times the measured."}, "notes": ["BoltzTraP2 interpolated the bands from 6000 irreducible k-points. The sums over the Fermi surface are at 300 K, without spin–orbit coupling. The plasma frequency is Drude's, unscreened. All electrons are taken to have one mean free path λ, which isn't calculated. Correlations that make electrons heavier are left out."], "structure": {"origin_choice": 2, "cell": {"a": 6.86, "c": 8.886}, "sites": [["Ba", "2c", 0.75, 0.25, 0], ["In", "4g", 0.25, 0.25, 0.1642], ["In", "8m", 0.0528, 0.9472, 0.3501]], "relaxed_in": "r²SCAN", "starting_structure": "a calculated one from the Alexandria database"}, "values": {"plasma_frequency_eV": 3.58, "rms_fermi_velocity_1e5_m_per_s": 7.21, "resistivity_times_mean_free_path_1e-16_ohm_m2": 29.8, "lowest_plasma_frequency_eV": 2.4, "highest_plasma_frequency_eV": 4.05, "resistivity_times_mean_free_path_along_best_axis_1e-16_ohm_m2": 24.0, "resistivity_times_mean_free_path_along_worst_axis_1e-16_ohm_m2": 58.0}, "ground_state": {"method": "r²SCAN", "program": "dft", "energy_above_hull_meV_per_atom": 36, "magnetic_order": "none"}, "notes_on_the_results": {"notes": ["The plasma frequency is 4.05 eV in the ab plane and 2.40 along c, with a root mean square of 3.58. On their own k-mesh, these sums have 0.28 states per eV and atom at the Fermi level.", "The resistivity times λ is 24.0 × 10⁻¹⁶ Ω m² in the ab plane and 58.0 along c, with a harmonic mean of 29.8."]}, "run_times": {"this_property": ["r²SCAN single point with band energies, 16 runs (14 atoms, 96 k-points): from 8 s (bands at 30 k-points) to 2.6 min (bands at 2,000 k-points) on 16 vCPUs (AMD EPYC), summing to 15 min.", "BoltzTraP2, band interpolation and Boltzmann transport, 6 runs (14 atoms): from 7 s (8 bands, 144 irreducible k-points) to 46 s (8 bands, 2,205 irreducible k-points) on 4 vCPUs (AMD EPYC), summing to 95 s.", "BoltzTraP2, band interpolation and Boltzmann transport (14 atoms, 8 bands, 6,000 irreducible k-points): 3.0 min on 32 vCPUs (AMD EPYC).", "Together these used 5.7 vCPU-hours."]}}